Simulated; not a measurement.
{"formula": "NiRu3Al4", "space_group": "Pmmm", "property": "Mössbauer parameters", "of": {"nucleus": "99Ru"}, "method": {"name": "r²SCAN", "program": "dft", "known_error": "In our tests its isomer shifts missed 11 measured ones by 0.06 mm/s on average, of a range of 1.9."}, "notes": ["The parameters are for atoms at rest. Velocities are for the γ ray of 89.4 keV. The coupling is eQVzz, for the excited level's tabulated quadrupole moment Q of +231 mb (Stone, IAEA, INDC(NDS)-0833, 2021). A site's number counts its element's sites in the structure's order.", "The isomer shift is against Ru metal, from the density at the nucleus by a straight line that is fitted to the measured shifts of 11 sites. Four of those are complex ions, which we calculated in salts of our own choice. We haven't compared this nucleus's calculated couplings with measured ones.", "Where the asymmetry is near 1, the signs and Vzz's axis say little."], "values": {"sites": {"Ru1": {"isomer_shift_mm_per_s": -0.41, "quadrupole_coupling_mm_per_s": -0.04, "Vzz_1e21_V_per_m2": -0.48, "asymmetry": 0.92, "Vzz_axis": "along c"}, "Ru2": {"isomer_shift_mm_per_s": -0.4, "quadrupole_coupling_mm_per_s": -0.14, "Vzz_1e21_V_per_m2": -1.84, "asymmetry": 0.04, "Vzz_axis": "along a"}}, "mean_isomer_shift_mm_per_s": -0.4}, "structure": {"cell": {"a": 3.009, "b": 4.14, "c": 8.295}, "sites": [["Ni", "1a", 0, 0, 0], ["Ru", "1c", 0, 0, 0.5], ["Ru", "2r", 0, 0.5, 0.2397], ["Al", "1f", 0.5, 0.5, 0], ["Al", "1h", 0.5, 0.5, 0.5], ["Al", "2s", 0.5, 0, 0.25]], "relaxed_in": "r²SCAN", "starting_structure": "a calculated one from the Alexandria database"}, "ground_state": {"method": "r²SCAN", "program": "dft", "energy_above_hull_meV_per_atom": 6, "magnetic_order": "none"}, "notes_on_the_results": {"notes": ["By Löwdin's projections, Ru1's d orbitals hold 7.66 electrons, and dxy + dx²−y² − (dxz + dyz)/2 − dz² is +0.02, with z along the axis of Vzz; Ru2's d orbitals hold 7.68 electrons, and dxy + dx²−y² − (dxz + dyz)/2 − dz² is +0.04, with z along the axis of Vzz. These counts move charge from anions to cations, so they compare only between sites with like neighbours, and to about 0.03 electron. A positive imbalance makes Vzz more positive, but uneven p orbitals, which aren't counted, often outweigh it."]}, "run_times": {"this_property": ["r²SCAN single point with electric field gradients, 2 runs (8 atoms): 12 s (1,836 k-points) and 22 s (3,724 k-points) on 16 vCPUs (AMD EPYC).", "r²SCAN single point (8 atoms, 840 k-points): 32 s on 4 vCPUs (AMD EPYC).", "Together these used 11 vCPU-minutes."]}}